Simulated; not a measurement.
{"material": "amorphous BeMgO₂ on GaN", "family": "amorphous insulators on GaN and silicon carbide", "design": {"channel": "GaN", "host": "Be", "guest": "Mg", "share": 0.5, "nitrogen": 0}, "what": "one cell of amorphous BeMgO₂", "formula": "Be35Mg35O70", "method": "Quenched from the melt with the learned potential PET-MAD, which also gave the vibrations, and relaxed with its cell in r²SCAN (our DFT code). The gap with vibrations is from one snapshot, so its difference from the gap at rest is noisy. A gap is at Γ. It passes over one filled level for every 20 anions, and up to as many empty ones that are spread over fewer than ten atoms. The optical permittivity is from r²SCAN in VASP.", "check_against_measurements": {"summary": "Barriers for holes were compared with 18 photoemission values from three groups, mostly of simple oxides on GaN. A change of insulator within one group's values was 0.63 eV off, against 1.03 eV for predicting no change, but among the metal oxides alone it was hardly better than predicting no change. Barriers for electrons failed the same check (1.6 eV off, no better than no change), and oxynitrides, the interface's own dipole and the other properties are unchecked.", "properties": {"barrier for holes": {"bar": "missed, with an error in a change of 0.63 eV, where 0.5 was allowed and predicting no change gives 1.03", "least_change_taken_as_resolved": "0.65 eV"}}, "failed": {"barrier for electrons": "an error in a change of 1.63 eV, against a bar of 0.50 and 1.60 for predicting no change"}}, "known_limit": "Against 12 measured cases on GaN and SiC, ten of this method's conduction edges were within about 0.8 eV, as often high as low. MgO's was about 3 eV too low, and that of an oxide of Al and Ti 1.5 eV too high. So a change in the barrier for electrons between insulators was no better than predicting none.", "caveats": ["By our own rule, a cell is partly crystallised if its cations' strongest Bragg peak is over half a perfect crystal's. Glassy ones have 0.15 to 0.4 of it, and some lie between.", "The hybrid's gaps of these glasses can miss those of real films by about 2 eV either way. Silica's is 9.9 eV against a measured 8.9 (Afanas'ev and Stesmans, 2000), and MgO's barriers on GaN are 2.3 eV for holes and 0.1 for electrons, against a measured 1.2 and 2.8 (Supardan and colleagues, 2019)."], "quench_ps": 15.0, "partly_crystallised": false, "density_g_cm3": 2.738, "optical_permittivity_zz": 2.763, "gap_ev": {"r2scan": 4.469, "hse06": 5.506, "dielectric_dependent_pbe0": 7.328, "dielectric_dependent_pbe0_with_vibrations": 7.057}, "cations": {"Be": {"anions_around": 3.514, "median_bond_angstrom": 1.603}, "Mg": {"anions_around": 4.886, "median_bond_angstrom": 2.046}}, "largest_force_left_ev_angstrom": 0.042, "structure_from_learned_potential": {"lattice_angstrom": [[11.156, 0.0, 0.0], [0.0, 11.156, 0.0], [0.0, 0.0, 11.156]], "sites_fractional": [["O", 0.8082, 0.6507, 0.1537], ["O", 0.5336, 0.9132, 0.652], ["O", 0.3483, 0.4787, 0.6815], ["Be", 0.8688, 0.7473, 0.2338], ["O", 0.4532, 0.6714, 0.8533], ["Mg", 0.6261, 0.6657, 0.5175], ["O", 0.1738, 0.3335, 0.0073], ["O", 0.7024, 0.0579, 0.4659], ["O", 0.3003, 0.9085, 0.0506], ["O", 0.5585, 0.8064, 0.4281], ["Mg", 0.7034, 0.7673, 0.0746], ["O", 0.5918, 0.4763, 0.8164], ["Mg", 0.8956, 0.2116, 0.7022], ["Be", 0.2025, 0.3384, 0.1436], ["Be", 0.5259, 0.6535, 0.9851], ["Mg", 0.0587, 0.5637, 0.2283], ["Mg", 0.098, 0.7046, 0.444], ["Be", 0.0429, 0.0689, 0.1166], ["Mg", 0.27, 0.716, 0.8414], ["Mg", 0.5417, 0.8273, 0.803], ["Mg", 0.7467, 0.3734, 0.4896], ["Be", 0.838, 0.3881, 0.844], ["Be", 0.44, 0.8805, 0.0954], ["O", 0.0465, 0.9633, 0.7703], ["Be", 0.5701, 0.6103, 0.7888], ["Mg", 0.6776, 0.0064, 0.6853], ["Be", 0.5311, 0.471, 0.1492], ["O", 0.2502, 0.5583, 0.9408], ["Be", 0.3623, 0.9557, 0.9274], ["O", 0.5431, 0.3364, 0.1452], ["Mg", 0.5957, 0.3429, 0.9747], ["Be", 0.0867, 0.3411, 0.7677], ["O", 0.5171, 0.1551, 0.3111], ["O", 0.5885, 0.3271, 0.5487], ["O", 0.2113, 0.4706, 0.1853], ["O", 0.3499, 0.2265, 0.5076], ["Be", 0.8006, 0.9458, 0.9212], ["O", 0.5467, 0.1409, 0.7215], ["O", 0.6198, 0.1455, 0.9469], ["Mg", 0.7675, 0.7293, 0.7845], ["O", 0.483, 0.5683, 0.4891], ["O", 0.4532, 0.3058, 0.8771], ["Be", 0.8296, 0.0606, 0.5146], ["O", 0.9738, 0.6099, 0.5375], ["O", 0.2109, 0.666, 0.6771], ["O", 0.9913, 0.7266, 0.2926], ["O", 0.9175, 0.101, 0.4133], ["O", 0.8563, 0.091, 0.8926], ["O", 0.0801, 0.28, 0.4033], ["O", 0.7512, 0.277, 0.7915], ["Mg", 0.2049, 0.21, 0.6073], ["Mg", 0.2932, 0.2498, 0.9102], ["Be", 0.7832, 0.134, 0.3528], ["Mg", 0.7104, 0.8823, 0.4047], ["O", 0.1816, 0.2411, 0.7787], ["O", 0.2112, 0.0735, 0.3788], ["Mg", 0.5926, 0.3187, 0.7212], ["Be", 0.7453, 0.1705, 0.8823], ["Be", 0.251, 0.4822, 0.3217], ["O", 0.7596, 0.4181, 0.9772], ["Be", 0.2185, 0.5262, 0.6833], ["Be", 0.715, 0.524, 0.8842], ["Mg", 0.3049, 0.6068, 0.113], ["O", 0.765, 0.2801, 0.3386], ["Mg", 0.2188, 0.8614, 0.6353], ["Mg", 0.037, 0.4422, 0.4991], ["O", 0.1937, 0.8282, 0.3368], ["O", 0.9032, 0.3176, 0.551], ["O", 0.1048, 0.7541, 0.8959], ["Be", 0.0006, 0.8277, 0.8274], ["Be", 0.9987, 0.0084, 0.6432], ["O", 0.7095, 0.8983, 0.8231], ["O", 0.4368, 0.0079, 0.4597], ["O", 0.8326, 0.5292, 0.7996], ["Be", 0.098, 0.6611, 0.9977], ["Be", 0.4789, 0.879, 0.5281], ["O", 0.3094, 0.8889, 0.8047], ["Be", 0.7633, 0.9693, 0.1721], ["Be", 0.1812, 0.2038, 0.3385], ["O", 0.3629, 0.0937, 0.876], ["O", 0.7538, 0.088, 0.226], ["O", 0.5814, 0.5519, 0.2515], ["O", 0.4303, 0.9336, 0.2339], ["O", 0.9685, 0.3236, 0.8362], ["O", 0.2615, 0.0402, 0.6218], ["Mg", 0.4129, 0.0232, 0.7051], ["Mg", 0.023, 0.2329, 0.9773], ["O", 0.9262, 0.8826, 0.9396], ["Mg", 0.4108, 0.2812, 0.2689], ["O", 0.0764, 0.9516, 0.1861], ["O", 0.038, 0.882, 0.547], ["Be", 0.5111, 0.6681, 0.2113], ["Be", 0.9758, 0.0104, 0.8923], ["O", 0.3544, 0.8027, 0.5389], ["O", 0.9962, 0.1917, 0.1446], ["Mg", 0.9802, 0.5864, 0.7149], ["Mg", 0.3737, 0.8016, 0.3634], ["Mg", 0.9354, 0.2877, 0.2744], ["Mg", 0.1271, 0.8815, 0.0206], ["Be", 0.8502, 0.6422, 0.4923], ["O", 0.8114, 0.7762, 0.5125], ["O", 0.9291, 0.758, 0.7263], ["Be", 0.612, 0.0058, 0.9788], ["Be", 0.3145, 0.0791, 0.4864], ["O", 0.0863, 0.0606, 0.9745], ["Mg", 0.2558, 0.9753, 0.2247], ["Be", 0.4559, 0.5488, 0.3553], ["Mg", 0.4236, 0.3977, 0.5278], ["Be", 0.9867, 0.2103, 0.4933], ["Mg", 0.5379, 0.163, 0.4956], ["O", 0.5233, 0.7497, 0.1008], ["O", 0.8511, 0.0359, 0.644], ["O", 0.7841, 0.8551, 0.2465], ["Mg", 0.8752, 0.5119, 0.066], ["O", 0.0415, 0.1424, 0.6065], ["Be", 0.9261, 0.8033, 0.5928], ["O", 0.6213, 0.6868, 0.6918], ["Mg", 0.7596, 0.5278, 0.2784], ["O", 0.1022, 0.4493, 0.6808], ["Be", 0.4731, 0.0271, 0.3252], ["O", 0.7196, 0.9434, 0.0432], ["O", 0.7553, 0.5523, 0.4504], ["O", 0.1519, 0.5415, 0.3944], ["O", 0.3761, 0.4298, 0.3507], ["O", 0.3876, 0.6524, 0.2694], ["Mg", 0.3793, 0.645, 0.6034], ["O", 0.6682, 0.6572, 0.9312], ["Mg", 0.0643, 0.9727, 0.3896], ["O", 0.9182, 0.4551, 0.2297], ["Be", 0.4944, 0.1659, 0.8561], ["O", 0.5, 0.9285, 0.9622], ["Be", 0.1034, 0.7967, 0.2327], ["Mg", 0.1934, 0.0548, 0.8005], ["O", 0.4718, 0.5322, 0.0412], ["O", 0.1465, 0.7135, 0.1212], ["Be", 0.1527, 0.4713, 0.988], ["Mg", 0.4065, 0.4838, 0.8625], ["O", 0.2494, 0.2369, 0.2203], ["O", 0.0344, 0.5387, 0.0109], ["Mg", 0.6479, 0.2213, 0.2191]]}, "structure_after_r2scan": {"lattice_angstrom": [[11.21, 0.163, 0.198], [0.163, 11.066, -0.108], [0.198, -0.108, 11.182]], "sites_fractional": [["O", 0.803, 0.6498, 0.155], ["O", 0.5363, 0.9071, 0.6455], ["O", 0.3472, 0.4782, 0.6859], ["Be", 0.867, 0.7466, 0.2289], ["O", 0.4529, 0.6702, 0.8557], ["Mg", 0.6181, 0.6635, 0.5195], ["O", 0.1801, 0.3276, 0.0069], ["O", 0.7076, 0.0561, 0.4621], ["O", 0.3003, 0.9247, 0.0487], ["O", 0.5612, 0.8001, 0.4201], ["Mg", 0.6964, 0.7685, 0.0832], ["O", 0.5955, 0.4774, 0.8171], ["Mg", 0.8937, 0.215, 0.701], ["Be", 0.2035, 0.3244, 0.1428], ["Be", 0.5265, 0.6555, 0.988], ["Mg", 0.0561, 0.5584, 0.2241], ["Mg", 0.0845, 0.7034, 0.4393], ["Be", 0.0418, 0.072, 0.1172], ["Mg", 0.272, 0.7171, 0.8393], ["Mg", 0.5331, 0.8248, 0.798], ["Mg", 0.7447, 0.3759, 0.4912], ["Be", 0.8342, 0.3882, 0.8495], ["Be", 0.4367, 0.8852, 0.0938], ["O", 0.0478, 0.9607, 0.7682], ["Be", 0.5688, 0.6077, 0.7836], ["Mg", 0.6758, 0.0027, 0.6806], ["Be", 0.5352, 0.4711, 0.1483], ["O", 0.2504, 0.5593, 0.9468], ["Be", 0.3649, 0.9588, 0.9242], ["O", 0.5484, 0.3342, 0.1429], ["Mg", 0.5976, 0.3401, 0.9704], ["Be", 0.0825, 0.3423, 0.7705], ["O", 0.5225, 0.1529, 0.3091], ["O", 0.5877, 0.3262, 0.549], ["O", 0.2163, 0.4615, 0.1812], ["O", 0.3469, 0.2267, 0.5116], ["Be", 0.8018, 0.95, 0.9268], ["O", 0.5474, 0.139, 0.7114], ["O", 0.6169, 0.1377, 0.9356], ["Mg", 0.7655, 0.7318, 0.7932], ["O", 0.4804, 0.5638, 0.4896], ["O", 0.458, 0.3069, 0.8719], ["Be", 0.832, 0.0592, 0.5131], ["O", 0.9676, 0.6069, 0.538], ["O", 0.2066, 0.6657, 0.6784], ["O", 0.9895, 0.7251, 0.2825], ["O", 0.9212, 0.1028, 0.4139], ["O", 0.8564, 0.0908, 0.8971], ["O", 0.0807, 0.2807, 0.4034], ["O", 0.7484, 0.2772, 0.795], ["Mg", 0.1993, 0.2082, 0.6095], ["Mg", 0.2978, 0.2547, 0.8955], ["Be", 0.7906, 0.1339, 0.3504], ["Mg", 0.7114, 0.8788, 0.407], ["O", 0.1757, 0.2384, 0.7816], ["O", 0.2157, 0.0736, 0.3836], ["Mg", 0.5915, 0.3178, 0.7207], ["Be", 0.7438, 0.1667, 0.8797], ["Be", 0.2509, 0.4796, 0.3183], ["O", 0.7569, 0.4216, 0.9806], ["Be", 0.2162, 0.5244, 0.6882], ["Be", 0.7129, 0.5289, 0.8893], ["Mg", 0.3111, 0.6074, 0.1172], ["O", 0.765, 0.2809, 0.3409], ["Mg", 0.2118, 0.8622, 0.6337], ["Mg", 0.0362, 0.441, 0.497], ["O", 0.1805, 0.8234, 0.3469], ["O", 0.9005, 0.3211, 0.5523], ["O", 0.1073, 0.7536, 0.8994], ["Be", 0.0021, 0.8234, 0.8304], ["Be", 0.9975, 0.0072, 0.6433], ["O", 0.7006, 0.9112, 0.8307], ["O", 0.4409, 0.0078, 0.4601], ["O", 0.8331, 0.5309, 0.8058], ["Be", 0.1143, 0.6572, 0.9988], ["Be", 0.4796, 0.8745, 0.5217], ["O", 0.3116, 0.8883, 0.8043], ["Be", 0.7645, 0.9709, 0.1695], ["Be", 0.1859, 0.2036, 0.3437], ["O", 0.367, 0.0947, 0.8694], ["O", 0.7745, 0.0934, 0.2189], ["O", 0.5787, 0.552, 0.2523], ["O", 0.4217, 0.9397, 0.2331], ["O", 0.9645, 0.3236, 0.8398], ["O", 0.26, 0.0391, 0.6224], ["Mg", 0.413, 0.0237, 0.6965], ["Mg", 0.0299, 0.2331, 0.9743], ["O", 0.9231, 0.881, 0.9395], ["Mg", 0.4165, 0.2794, 0.2597], ["O", 0.0821, 0.9598, 0.1898], ["O", 0.0328, 0.8831, 0.5488], ["Be", 0.5076, 0.6738, 0.2214], ["Be", 0.9754, 0.0077, 0.8931], ["O", 0.3533, 0.8043, 0.5365], ["O", 0.0112, 0.2026, 0.1444], ["Mg", 0.9752, 0.5846, 0.7135], ["Mg", 0.3555, 0.8116, 0.3603], ["Mg", 0.9358, 0.2889, 0.2763], ["Mg", 0.1335, 0.8808, 0.0258], ["Be", 0.8447, 0.6439, 0.4971], ["O", 0.8117, 0.7816, 0.5183], ["O", 0.9272, 0.7588, 0.7298], ["Be", 0.6177, 0.989, 0.9549], ["Be", 0.3167, 0.0797, 0.4882], ["O", 0.083, 0.056, 0.9736], ["Mg", 0.2599, 0.0157, 0.2077], ["Be", 0.4528, 0.5468, 0.3562], ["Mg", 0.4224, 0.3934, 0.5281], ["Be", 0.9858, 0.2114, 0.4938], ["Mg", 0.5428, 0.1608, 0.4949], ["O", 0.5151, 0.7504, 0.1065], ["O", 0.8489, 0.0372, 0.6435], ["O", 0.7818, 0.8577, 0.2454], ["Mg", 0.8772, 0.5108, 0.0657], ["O", 0.0387, 0.1426, 0.6058], ["Be", 0.9218, 0.8082, 0.5987], ["O", 0.6277, 0.6864, 0.6946], ["Mg", 0.7561, 0.5288, 0.28], ["O", 0.1017, 0.4477, 0.6824], ["Be", 0.4733, 0.0269, 0.3245], ["O", 0.7145, 0.9424, 0.0458], ["O", 0.7526, 0.5555, 0.4525], ["O", 0.1475, 0.5392, 0.3898], ["O", 0.3751, 0.4268, 0.3495], ["O", 0.3827, 0.6525, 0.277], ["Mg", 0.3663, 0.6434, 0.5946], ["O", 0.6664, 0.6627, 0.9368], ["Mg", 0.071, 0.9726, 0.3904], ["O", 0.9158, 0.4549, 0.2312], ["Be", 0.4989, 0.1624, 0.8502], ["O", 0.4984, 0.922, 0.9582], ["Be", 0.1072, 0.7964, 0.2342], ["Mg", 0.1933, 0.0498, 0.8043], ["O", 0.4747, 0.5311, 0.0419], ["O", 0.1617, 0.7192, 0.1204], ["Be", 0.1612, 0.4686, 0.0051], ["Mg", 0.41, 0.4871, 0.8654], ["O", 0.257, 0.2219, 0.218], ["O", 0.0416, 0.5412, 0.0278], ["Mg", 0.6557, 0.2203, 0.2184]]}, "run_times": ["r²SCAN and HSE06 on the channel's crystal in our DFT code (4 atoms): 11 s on 16 vCPUs (Intel Xeon).", "melt, quench and vibrations of the glass with PET-MAD, 6 runs (140 atoms): 1,438 to 3,359 s each on 4 vCPUs (AMD EPYC, Intel Xeon).", "r²SCAN relaxation of the glass in our DFT code, 6 runs (140 atoms): 114 to 483 s each on 16 vCPUs (AMD EPYC, Intel Xeon).", "levels of the glass in our DFT code, once with HSE06 and twice with dielectric-dependent PBE0, 6 runs (140 atoms): 265 to 585 s each on 16 vCPUs (AMD EPYC, Intel Xeon).", "melt and quench of the insulator on the channel with PET-MAD, 10 runs (325 atoms): 763 to 2,789 s each on 16 vCPUs (AMD EPYC, Intel Xeon).", "r²SCAN relaxation of the stack in our DFT code, 10 runs (415 atoms): 359 to 838 s each on 16 vCPUs (AMD EPYC, Intel Xeon)."]}